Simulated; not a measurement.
{"formula": "Zr4PtSi", "space_group": "P4/mcc", "property": "Bader charges", "method": {"name": "r²SCAN, with Bader's analysis of the density", "program": "our DFT code", "known_error": "In our tests on over 100 crystals, our DFT code's and VASP's mean charges of an element differed by 0.01 e in the median, and by about 0.3 e at most, in perchlorates, where our DFT code's match a calculation with all the electrons."}, "notes": ["A Bader charge is not an oxidation state: in a salt it's usually smaller, and in an alloy it also counts how the atoms share the space.", "Our own script averages the atoms' charges, and gives any maximum of the density on a bond between two like atoms of a non-metal or metalloid to those atoms.", "Electrons between the atoms, as in an electride, count as an atom's unless the density has a maximum there.", "The values leave out spin–orbit coupling."], "caution": "The crystal's structure or ground state is in some doubt; see the notes after the results.", "structure": {"cell": {"a": 6.646, "c": 5.415}, "sites": [["Zr", "8m", 0.1617, 0.3435, 0], ["Pt", "2a", 0, 0, 0.25], ["Si", "2c", 0.5, 0.5, 0.25]], "relaxed_in": "r²SCAN", "starting_structure": "a calculated one from the Alexandria database"}, "values": {"mean_charges_e": {"Zr": 0.9, "Pt": -1.86, "Si": -1.75}, "mean_basin_volumes_Å3": {"Zr": 18.3, "Pt": 24.1, "Si": 22.2}}, "ground_state": {"method": "r²SCAN", "program": "our DFT code", "energy_above_hull_meV_per_atom": 31, "magnetic_order": "antiferromagnetic"}, "notes_on_the_results": {"notes": ["The remaining notes are on the crystal's structure and ground state.", "Each spin is spread over several atoms or lies between them. The spin density's absolute value adds up to 0.85 μB per formula unit, and the moments within atomic spheres, without their signs, to 0.39. The state that counts as parallel spins has a net moment of 0.27 μB per formula unit. DFT often gives a metal weak moments that the real one lacks, so this one's may not be real.", "A further run with spin–orbit coupling ended with markedly other moments than the ground state's, which may or may not be the coupling's doing."]}, "run_times": {"this_property": ["Our DFT code, r²SCAN single point with Bader charges (24 atoms, 180 k-points, spin-polarised): 3.9 min on 4 vCPUs (Intel Xeon)."]}}